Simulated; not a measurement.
{"material": "a (111) superlattice of perovskite CaTiO₃ and CaHfO₃, with 3 and 1 planes of cations in turn, stress-free", "wanted": "its permittivity, soft modes and gap, as a capacitor's dielectric", "series": ["a (111) superlattice of perovskite CaTiO₃ and another oxide, with 3 and 1 planes of cations in turn, stress-free: that oxide changes", "a (111) superlattice of perovskite CaTiO₃ and CaHfO₃, stress-free: the number of planes of each changes"], "method": "Plane-wave PAW DFT in VASP 6.6.1 (a patched build, r10), at 0 K and without spin, in a neutral periodic cell, Ca₈Ti₆Hf₂O₂₄. It has a cutoff of 600 eV, mostly the GW potentials, a correction for Pulay stress, and 8 k-points, moved a quarter of a step off Γ. The learned potential PET-MAD searched for distortions from 34 shaken starts, and PBEsol relaxed its lowest 3 minima and went on from the lowest. Each functional relaxed the atoms and the lattice itself, and went on downhill wherever a vibration at Γ was unstable, alone or with a strain, whose stiffness was taken from the learned potential. So only distortions with this cell's period were tried. Force constants are by central differences: along all 117 directions in PBEsol, and along the soft and polar ones (18 in r²SCAN+rVV10 and 17 in the LDA) in the others, with PBEsol's between the rest. Optical permittivities and Born charges are by perturbation theory, which VASP doesn't have for meta-GGAs. So each permittivity that is labelled r²SCAN+rVV10 has that functional's structure and forces, but PBEsol's optical part and Born charges on that structure. For fields of 1 MV/cm, the atoms are relaxed at fixed strain under the field's forces on their zero-field Born charges, with the symmetry that the field leaves. Gaps are on a finer mesh through Γ. A hybrid's is for the r²SCAN+rVV10 structure, as PBEsol's gap there plus the hybrid's change from it on a coarse mesh. The dielectric-dependent hybrid is PBE0 with its share of exact exchange set to 1 over PBEsol's mean optical permittivity there.", "definitions": "Permittivities are relative and at fixed strain, for one domain with classical ions at 0 K, and have no part from moving walls, hopping defects or carriers. a, b and c are the conventional axes of the ideal perovskite structure, as this cell deforms them. Where it shears them, values along a, b and c are along the three perpendicular directions that lie nearest to them. A mean is a third of the trace. A numerical range is for every force constant being 0.1 eV/Å² stiffer or softer, and a permittivity is given as over a value where a direction that carries a dipole is too flat to resolve. The permittivity between two fields is the change in electric displacement over the change in field, each applied to the relaxed cell. An axis's soft mode is the lowest transverse vibration that gives at least a tenth of the ions' permittivity along it, or else the one that gives most. Where several give about a tenth, a slight change in the forces can change which that is. A negative frequency is an imaginary one. A polar distortion is one that allows a polarisation which the ions on their ideal sites wouldn't, and may be only a dopant's off-centring. Shifts are from the nearest ideal sites, less the anions' mean shift. Their polarisation has no part from the electrons, and includes that of the atoms that move around a dopant or vacancy, which isn't ferroelectricity. Space groups hold within 0.012 Å, and coordinations are Hoppe's effective ones. A cell's framework is the bonds of the cations on Ti's sites, up to 1.3 times each one's mean length. The cell counts as its phase while it keeps most of the ideal framework's bonds, gains few others, and keeps roughly its shape, so it may be tilted, distorted, or rebuilt around a dopant.", "known_errors": ["Against measurements, where the first method is judged by marks that were set beforehand. In these checks alone, a cell with any polar distortion counts as having a 1/ε of 0, since none of the measured crystals is ferroelectric.", "1/ε of titanates and KTaO₃ at room temperature, in r²SCAN+rVV10, PBEsol and the LDA: 5 values are off by a mean 46%, 61% and 32%, or with signs −43%, −61% and −12% (mark 20%). That misses. Scored again afterwards, with each polar cell's own permittivity: 5 values are off by a mean 36%, 42% and 32%, or with signs −33%, −41% and −12%.", "1/ε of rutile, titanates and BaZrO₃ under 50 K, in r²SCAN+rVV10, PBEsol and the LDA: 6 values are off by a mean 32%, 49% and 31%, or with signs −27%, −49% and −2.7% (mark 20%). That misses.", "1/ε between undoped oxides or their axes, in r²SCAN+rVV10, PBEsol and the LDA: 20 changes are off by 23%, 24% and 26% of their mean size (mark 50%); the sign is right in 20, 20 and 20 of 20 (mark 80%). That passes. Scored again afterwards, with each polar cell's own permittivity: 20 changes are off by 24%, 26% and 26% of their mean size; the sign is right in 20, 19 and 20 of 20.", "Whether a crystal, alloy or strained film is ferroelectric when cold, in r²SCAN+rVV10, PBEsol and the LDA: it's right in 17, 15 and 17 of 19 (mark 80%). That passes.", "SrTiO₃'s permittivity between ±1 MV/cm at room temperature, from a fit that is probably extrapolated, and which of two directions in rutile a field lowers more, in r²SCAN+rVV10, PBEsol and the LDA: 1 value is off by 39%, 54% and 17%, or with signs 39%, 54% and 17% (mark 30%); the sign is right in 1, 1 and 1 of 1 (mark 100%). That misses.", "Undoped oxides' soft modes at room temperature, in r²SCAN+rVV10, PBEsol and the LDA: 11 values are off by a mean 17%, 27% and 15%, or with signs −14%, −27% and −9% (mark 15%). That misses.", "Undoped oxides' lattice constants at room temperature, in r²SCAN+rVV10, PBEsol and the LDA: 12 values are off by a mean 0.2%, 0.3% and 1.2%, or with signs −0.2%, −0.3% and −1.2% (mark 0.5%). That passes.", "Undoped oxides' optical permittivity, which for the first method is PBEsol's on its structure, in r²SCAN+rVV10, PBEsol and the LDA: 7 values are off by a mean 15%, 16% and 15%, or with signs 15%, 16% and 15% (mark 10%). That misses.", "Undoped oxides' gaps, mostly optical ones, in HSE06, the dielectric-dependent hybrid, r²SCAN+rVV10, PBEsol and the LDA: 18 values are off by a mean 8%, 6%, 29%, 42% and 40%, or with signs −2.6%, 3.0%, −29%, −42% and −40% (mark 10%); 11 changes are off by 38%, 20%, 38%, 48% and 43% of their mean size (mark 50%); the sign is right in 10, 11, 10, 9 and 10 of 11 (mark 80%). That passes.", "No superlattice has a check against measurements.", "Undoped CaTiO₃'s permittivity in r²SCAN+rVV10 is about 290 to 590 along its axes, against a measured 170 at room temperature (quoted by Železný and others).", "A ferroelectric cell's permittivity is that of one frozen domain. So a dopant or strain that makes it more polar can lower it here, and yet raise it at room temperature, by bringing the Curie point nearer. No such permittivity has a check against measurements.", "A finer k-mesh moved a soft mode's force constant by up to 0.1 eV/Å² in rutile, anatase and SrTiO₃, which is about 3% of a permittivity of 100, and 30% of one of 1,000. Equivalent axes can differ by as much. Four cases were repeated whole on finer meshes, which moved their gaps by under 1%.", "In the first 63 repeats in Quantum ESPRESSO, with other potentials, PBEsol's 1/ε differed by a median 3%. Soft crystals differed more: KTaO₃'s permittivity was about 330 here and 2,500 there, and BaO's 109 and 75.", "The learned potential slightly favours polar forms. Of the first 135 cells that were searched again from another seed, two ended lower, by 1 and 4 meV per formula unit. "], "static_permittivity_normal_to_the_layers": {"r²SCAN+rVV10": 89.4, "PBEsol": 107, "LDA": 76.9}, "static_permittivity_along_a_b_c": {"r²SCAN+rVV10": [116, 116, 102], "PBEsol": [144, 144, 126], "LDA": [87.0, 87.0, 84.2]}, "mean_static_permittivity": {"r²SCAN+rVV10": 112, "PBEsol": 138, "LDA": 86.1}, "principal_static_permittivities": {"r²SCAN+rVV10": [89.1, 113, 133], "PBEsol": [106, 145, 162], "LDA": [76.8, 89.3, 92.1]}, "optical_permittivity_along_a_b_c": {"PBEsol on the r²SCAN+rVV10 structure": [5.74, 5.74, 5.73], "PBEsol": [5.74, 5.74, 5.73], "LDA": [5.77, 5.77, 5.75]}, "normal to the layers": {"static_permittivity's_numerical_range": {"r²SCAN+rVV10": [85.3, 94.2], "PBEsol": [101, 115], "LDA": [73.8, 80.5]}, "permittivity_between_fields_of_±1_MV_per_cm": {"r²SCAN+rVV10": 86.5, "PBEsol": 103, "LDA": 75.3}, "polarisation_gained_in_each_field_uC_per_cm2": {"r²SCAN+rVV10": [7.57, 7.57], "PBEsol": [9.01, 9.01], "LDA": [6.58, 6.58]}, "energy_stored_in_each_field_J_per_cm3": {"r²SCAN+rVV10": [3.7, 3.7], "PBEsol": [4.4, 4.4], "LDA": [3.22, 3.22]}}, "soft_mode_along_a_b_c_per_cm": {"r²SCAN+rVV10": [108, 108, 130], "PBEsol": [99, 99, 85], "LDA": [132, 132, 140]}, "its_share_of_the_ions'_permittivity": {"r²SCAN+rVV10": [0.33, 0.33, 0.3], "PBEsol": [0.37, 0.37, 0.1], "LDA": [0.22, 0.22, 0.52]}, "the_cell's_lowest_and_highest_optical_vibration_per_cm": {"PBEsol": [85, 810]}, "gap_eV": {"r²SCAN+rVV10": 3.09, "PBEsol": 2.67, "LDA": 2.67, "HSE06": 4.25, "dielectric-dependent hybrid": 4.27}, "dielectric-dependent_hybrid's_share_of_exact_exchange": 0.174, "space_group": {"r²SCAN+rVV10": "P2_1/c", "PBEsol": "P2_1/c", "LDA": "P2_1/c"}, "a_b_c_A": {"r²SCAN+rVV10": [3.858, 3.858, 3.845], "PBEsol": [3.854, 3.854, 3.839], "LDA": [3.818, 3.818, 3.801]}, "angles_deg": {"r²SCAN+rVV10": [89.8, 89.8, 91.2], "PBEsol": [89.8, 89.8, 91.3], "LDA": [89.8, 89.8, 91.4]}, "volume_per_formula_unit_A3": {"r²SCAN+rVV10": 57.2, "PBEsol": 57.01, "LDA": 55.38}, "mean_polar_shift_of_Ti_along_a_b_c_A": {"r²SCAN+rVV10": [0.0, 0.0, 0.0], "PBEsol": [0.0, 0.0, 0.0], "LDA": [0.0, 0.0, 0.0]}, "mean_angle_at_the_anions_that_join_octahedra_deg": {"r²SCAN+rVV10": 151.9, "PBEsol": 151.5, "LDA": 150.7}, "what_explains_them_in_r²SCAN+rVV10": {"by_element": {"Ca": {"mean_bond_A": 2.454, "shortest_bond_A": 2.312, "coordination": 7.3, "largest_shift_A": 0.28, "mean_PBEsol_born_charge_along_a_b_c_e": [2.45, 2.45, 2.4]}, "Ti": {"mean_bond_A": 1.961, "shortest_bond_A": 1.935, "coordination": 6.0, "largest_shift_A": 0.03, "mean_PBEsol_born_charge_along_a_b_c_e": [6.62, 6.62, 6.69]}, "Hf": {"mean_bond_A": 2.059, "shortest_bond_A": 2.056, "coordination": 6.0, "largest_shift_A": 0.0, "mean_PBEsol_born_charge_along_a_b_c_e": [6.38, 6.38, 6.37]}, "O": {"largest_shift_A": 0.55, "mean_PBEsol_born_charge_along_a_b_c_e": [-3.0, -3.0, -3.0]}}, "framework's_bonds": {"ideal": 48, "lost": 0, "new": 0}, "valence_edge": {"over_the_mean_potential_at_the_oxygen_cores_eV": 121.76, "elements'_shares": {"O": 0.95}}, "conduction_edge": {"over_the_mean_potential_at_the_oxygen_cores_eV": 124.85, "elements'_shares": {"Ti": 0.88, "O": 0.06, "Hf": 0.05}}}, "changes": {"from": "perovskite CaTiO₃, stress-free", "1000 over the mean static permittivity": {"r²SCAN+rVV10": 7.0, "PBEsol": 7.1, "LDA": 6.4, "methods_agree_on_the_sign": "yes", "note": "In PBEsol this change is only an estimate, since a direction in the cell that it's compared with is too flat to resolve. With a force constant of 0.02 eV/Å² there, 1000 over that cell's permittivity is 0.2, but it could be from 0 to 0.9."}, "the gap, in eV": {"r²SCAN+rVV10": 0.25, "PBEsol": 0.24, "LDA": 0.25, "HSE06": 0.28, "dielectric-dependent hybrid": 0.41, "methods_agree_on_the_sign": "yes"}}, "r²SCAN+rVV10_structure": {"cell_A": [[3.897, -3.897, 0.0], [3.829, 3.829, 7.7], [-3.807, -3.807, 7.678]], "fractional_positions": {"Ca": "0.5454 0.0151 0.4936; 0.4538 0.2532 0.7539; 0.9546 0.0151 0.9936; 0.0462 0.2532 0.2539; 0.9538 0.4968 0.4961; 0.0454 0.7349 0.7564; 0.5462 0.4968 0.9961; 0.4546 0.7349 0.2564", "Ti": "0.9990 0.1267 0.6265; 0.0000 0.3750 0.8750; 0.5010 0.1267 0.1265; 0.5000 0.3750 0.3750; 0.4990 0.6233 0.6235; 0.0010 0.6233 0.1235", "Hf": "0.5000 0.8750 0.8750; 0.0000 0.8750 0.3750", "O": "0.9732 0.9588 0.5512; 0.1984 0.0064 0.7937; 0.0216 0.2907 0.7123; 0.7084 0.0543 0.7474; 0.5268 0.9588 0.0512; 0.3016 0.0064 0.2937; 0.7916 0.0543 0.2474; 0.4784 0.2907 0.2123; 0.2879 0.2112 0.5004; 0.7905 0.2513 0.4584; 0.5216 0.4593 0.5377; 0.2905 0.4987 0.7916; 0.7879 0.5388 0.7496; 0.4732 0.7912 0.6988; 0.2121 0.2112 0.0004; 0.9784 0.4593 0.0377; 0.2095 0.4987 0.2916; 0.0268 0.7912 0.1988; 0.2084 0.6957 0.5026; 0.7095 0.2513 0.9584; 0.7121 0.5388 0.2496; 0.6984 0.7436 0.4563; 0.2916 0.6957 0.0026; 0.8016 0.7436 0.9563"}}, "run_times": ["a search with the learned potential PET-MAD, 3 runs (20 to 40 atoms): 56 to 213 s each on 16 vCPUs (AMD EPYC, Intel Xeon).", "PBEsol relaxation in VASP, 4 runs (40 atoms): 227 to 571 s each on 32 vCPUs (AMD EPYC, Intel Xeon).", "PBEsol forces on displaced atoms in VASP, 4 runs (40 atoms): 1,190 to 2,490 s each on 32 vCPUs (AMD EPYC, Intel Xeon).", "r²SCAN+rVV10 relaxation in VASP (40 atoms): 1,109 s on 32 vCPUs (AMD EPYC).", "PBEsol permittivity and Born charges by perturbation theory in VASP, 2 runs (40 atoms): 1,095 to 1,628 s each on 32 vCPUs (AMD EPYC).", "r²SCAN+rVV10 forces on displaced atoms in VASP, 4 runs (40 atoms): 748 to 1,286 s each on 32 vCPUs (AMD EPYC, Intel Xeon).", "r²SCAN+rVV10 relaxation under constant forces in VASP (40 atoms): 787 s on 32 vCPUs (AMD EPYC).", "r²SCAN+rVV10 levels on a fine mesh in VASP (40 atoms): 612 s on 32 vCPUs (Intel Xeon).", "PBEsol relaxation under constant forces in VASP (40 atoms): 258 s on 32 vCPUs (Intel Xeon).", "PBEsol levels on a fine mesh in VASP, 2 runs (40 atoms): 355 to 819 s each on 32 vCPUs (AMD EPYC, Intel Xeon).", "LDA relaxation in VASP (40 atoms): 354 s on 32 vCPUs (AMD EPYC).", "LDA forces on displaced atoms in VASP (40 atoms): 1,984 s on 32 vCPUs (AMD EPYC).", "LDA permittivity and Born charges by perturbation theory in VASP (40 atoms): 1,274 s on 32 vCPUs (AMD EPYC).", "LDA relaxation under constant forces in VASP (40 atoms): 364 s on 32 vCPUs (AMD EPYC).", "LDA levels on a fine mesh in VASP (40 atoms): 537 s on 32 vCPUs (Intel Xeon).", "HSE06 single point in VASP, 3 runs (20 to 40 atoms): 391 to 1,306 s each on 32 vCPUs (AMD EPYC).", "dielectric-dependent hybrid single point in VASP (40 atoms): 1,417 s on 32 vCPUs (AMD EPYC).", "PBEsol relaxation in VASP, 4 runs (20 atoms): 103 to 194 s each on 16 vCPUs (AMD EPYC, Intel Xeon).", "PBEsol forces on displaced atoms in VASP, 4 runs (20 atoms): 459 to 638 s each on 16 vCPUs (AMD EPYC, Intel Xeon).", "r²SCAN+rVV10 relaxation in VASP, 2 runs (20 atoms): 630 to 703 s each on 16 vCPUs (AMD EPYC).", "PBEsol permittivity and Born charges by perturbation theory in VASP, 2 runs (20 atoms): 519 to 872 s each on 16 vCPUs (AMD EPYC).", "r²SCAN+rVV10 forces on displaced atoms in VASP, 5 runs (20 atoms): 498 to 1,066 s each on 16 vCPUs (AMD EPYC, Intel Xeon).", "LDA relaxation in VASP, 2 runs (20 atoms): 141 to 231 s each on 16 vCPUs (AMD EPYC).", "LDA forces on displaced atoms in VASP, 4 runs (20 atoms): 151 to 623 s each on 16 vCPUs (AMD EPYC).", "PBEsol levels on a fine mesh in VASP, 2 runs (20 atoms): 107 to 204 s each on 16 vCPUs (AMD EPYC, Intel Xeon)."]}